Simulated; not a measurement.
{"formula": "La2ZnGa", "space_group": "P4/mmm", "property": "electric field gradients and quadrupole couplings", "method": {"name": "r²SCAN", "program": "dft", "known_error": "In our tests on 74 crystals, 83 quadrupole couplings of various elements lay typically 10% from the measured ones, and within 25% four times in five, though small ones can be far off."}, "notes": ["The gradients are for atoms at rest. Vzz is the tensor's principal value of largest size. A coupling is the size of eQVzz/h, for the isotope's tabulated quadrupole moment Q (Stone, IAEA, INDC(NDS)-0833, 2021)."], "caution": "Some of these results are doubtful; see the notes after them.", "structure": {"cell": {"a": 5.325, "c": 3.769}, "sites": [["La", "2e", 0, 0.5, 0.5], ["Zn", "1a", 0, 0, 0], ["Ga", "1c", 0.5, 0.5, 0]], "relaxed_in": "r²SCAN", "starting_structure": "a calculated one from the Alexandria database"}, "values": {"sites": {"La": {"Vzz_1e21_V_per_m2": 4.04, "asymmetry": 0.6, "isotope": "139La", "quadrupole_coupling_size_MHz": 20.1, "highest_NQR_line_MHz": 4.15}, "Zn": {"Vzz_1e21_V_per_m2": -0.53, "asymmetry": 0.0, "isotope": "67Zn", "quadrupole_coupling_size_MHz": 1.57, "highest_NQR_line_MHz": 0.47}, "Ga": {"Vzz_1e21_V_per_m2": 1.29, "asymmetry": 0.0, "Vzz_axis": "along c", "isotope": "69Ga", "quadrupole_coupling_size_MHz": 5.33, "highest_NQR_line_MHz": 2.66}}}, "ground_state": {"method": "r²SCAN", "program": "dft", "energy_above_hull_meV_per_atom": 37, "magnetic_order": "none"}, "notes_on_the_results": {"notes": ["By Löwdin's projections, Ga's p orbital along the axis of Vzz holds 0.71 electrons, and the two across it 0.82 each on average. These counts move charge from anions to cations, so they compare only between sites with like neighbours, and to about 0.03 electron. In our tests an imbalance of under 0.2 electron followed the gradient poorly.", "At La and Zn, a coarser mesh of k-points may change the gradient by up to a quarter, or by 0.04 × 10²¹ V/m² where it is small.", "The remaining notes are on the crystal's structure and ground state.", "Another structure of this formula, one from the Materials Project in space group Fm-3m, lies 12 meV per atom below the crystal."]}, "run_times": {"this_property": ["r²SCAN single point with electric field gradients (4 atoms, 9,450 k-points): 17 s on 16 vCPUs (AMD EPYC).", "r²SCAN single point with electric field gradients (4 atoms, 3,630 k-points): 30 s on 4 vCPUs (AMD EPYC).", "r²SCAN single point (4 atoms, 1,944 k-points): 24 s on 4 vCPUs (AMD EPYC).", "Together these used 8.1 vCPU-minutes."]}}